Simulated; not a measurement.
{"formula": "Bi4O7", "space_group": "P-1", "property": "point defect", "of": {"defect": "interstitial H"}, "method": {"name": "HSE06 supercell at one k-point, with the atoms held where r²SCAN left them after a search in PBEsol, and corrected for its size", "program": "VASP 6.6.1, with our DFT code for the band gap and the permittivities, and pydefect 0.10.1 for the correction", "known_error": "This sort of defect wasn't checked systematically, but donors' levels deeper than 0.1 eV were 0.3 eV from measured ones on average, and anion vacancies' 0.5 eV."}, "notes": ["Charges from +1 to −1 were calculated, in a supercell of 66 atoms whose images lie 10.2 Å apart. There, at one mean-value k-point, away from Γ, VASP relaxed 13 defect structures with PBEsol, and then, with r²SCAN, the best at each charge that the defect held. A relaxation stops, often at its first step in the second functional, once it is predicted to gain under 4 meV more in the first or 8 meV in the second, and that gain is counted. One that runs out of steps may have up to 50 meV left. The size correction (after Kumagai and Oba) uses a static permittivity of 22 to 46 by axis.", "Only its likeliest places were calculated, so a lower one may have been missed. Only the nearest neighbours are listed, so longer bonds may be left out.", "The remaining notes are on the crystal's structure and ground state.", "The gap in r²SCAN is typically 20 to 30% too narrow, by our tests."], "caution": "Some of these results are doubtful; see the notes after them.", "values": {"host_band_gap_eV": 2.19, "stable_charges": null, "transition_levels": [{"charges": "+1/-1", "above_valence_band_eV": null, "below_conduction_band_eV": null}]}, "structure": {"cell": {"a": 6.768, "b": 7.008, "c": 7.817, "alpha": 72.69, "beta": 88.8, "gamma": 76.67}, "sites": [["Bi", "1a", 0, 0, 0], ["Bi", "1b", 0, 0, 0.5], ["Bi", "2i", 0.2631, 0.4889, 0.3807], ["Bi", "2i", 0.2739, 0.5193, 0.875], ["Bi", "2i", 0.4837, 0.0065, 0.7586], ["O", "2i", 0.1113, 0.9113, 0.7733], ["O", "2i", 0.1017, 0.6817, 0.535], ["O", "2i", 0.1063, 0.6836, 0.1304], ["O", "2i", 0.2861, 0.0463, 0.4372], ["O", "2i", 0.2844, 0.068, 0.0234], ["O", "2i", 0.4758, 0.3759, 0.6907], ["O", "2i", 0.4739, 0.3387, 0.132]], "relaxed_in": "r²SCAN", "starting_structure": "a measured one from the Crystallography Open Database"}, "ground_state": {"method": "r²SCAN", "program": "our DFT code", "energy_above_hull_meV_per_atom": 0, "magnetic_order": "none"}, "notes_on_the_results": {"notes": ["VASP then ran HSE06 on three of the defect's structures and on the perfect cell, with the atoms held. Those are the states that were stable in r²SCAN or might become so, and the hybrid hasn't tested any other charge. The valence-band top is the perfect cell's highest level, moved by r²SCAN's step from its k-point to the true top, and the gap of 2.2 eV is HSE06's by our DFT code. These values leave out spin–orbit coupling, which narrows the ground state's gap by 0.04 eV.", "As the Fermi level rises through the gap, the defect's charge seems to go from +1 to −1. (+1/−1) isn't settled: at a charge of 0, the search for a trapped electron found only one that has at most a quarter of its orbital on any one atom, and whose depth this method can't give. Such a carrier can still be a small polaron that one atom shares with its neighbours. By r²SCAN or r²SCAN+rVV10, with the self-interaction taken out, most that we examined had over two thirds of their orbital on seven atoms. Whatever that state's energy, the charges +1 and −1 cross 1.26 eV above the valence-band top and 0.93 eV below the conduction-band bottom, so the donor level is at least that deep. The charge of −1 may not be stable at all, since the state at a charge of 0 may lie lower.", "Counting from the valence-band top, the study from r²SCAN's energies, in the same gap, has (+1/−1) unsettled at 1.29 eV.", "At a charge of +1, it has 1 O at 1.00 Å. At a charge of −1, it has 1 O at 1.00 Å.", "In r²SCAN the lowest state at a charge of −1 came from the proton's own structure, and lies 0.09 eV below the best from the other starting structures. From +1 to that state the H stays bonded to O, and one Bi–O bond lengthens from 2.11 to 2.41 Å."]}, "run_times": {"this_property": ["Our DFT code, r²SCAN single point (22 atoms, 36 k-points): 19 s on 4 vCPUs (Intel Xeon Platinum 8488C).", "Our DFT code, HSE06 single point with band energies (22 atoms, 36 k-points, bands at 5 k-points): 4.5 min on 16 vCPUs (AMD EPYC).", "Our DFT code, r²SCAN single point with band energies (22 atoms, 60 k-points, bands at 4 k-points): 7 s on 16 vCPUs (AMD EPYC).", "Our DFT code, r²SCAN DFPT Γ-point phonons, permittivity and Born charges with their ground state (22 atoms, 48 k-points, 48-point k-mesh for the density and further k-points of its own for the field's response): 3.1 min on 16 vCPUs (AMD EPYC).", "pydefect, finite-size charge corrections, 24 runs: 2 to 3 s each on 4 vCPUs, summing to 54 s.", "Its runs, timed or not, include those on the perfect crystal, and the semilocal search for the defect's structures."]}}